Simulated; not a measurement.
{"formula": "CsBi4Te6", "space_group": "C2/m", "property": "relaxed structure and ground state", "method": {"name": "BEEF-vdW", "program": "VASP 6.6.1", "in_general": "The crystal is relaxed with density functional theory in VASP, a plane-wave PAW code, using BEEF-vdW, a nonlocal van der Waals functional that was trained on molecules, solids and surfaces, with spin. DFT starts from a learned potential's guess (PET-MAD or PET-OMat) where that lies near the starting structure, and from the starting structure too where the guess goes far. A few collinear magnetic orders are tried wherever a moment survives, and the relaxation keeps the starting symmetry unless such an order lowers it. All this is at 0 K, for perfectly ordered crystals, without zero-point energy, spin–orbit coupling or a Hubbard U. VASP gives the energies, forces and stresses, and our own optimiser moves the atoms and the cell, with the stress corrected for the finite cutoff.", "caveats": ["Spin–orbit coupling, which is left out, may narrow or close this gap. In our tests on 266 insulators with bismuth, pooled over methods from PBE and r²SCAN to hybrids and G₀W₀, it took 0.45 eV off the gap in the median, and up to 1.7."]}, "values": {"volume_Å3_per_atom": 40.02, "density_g_per_cm3": 6.54, "formation_energy_eV_per_atom": -0.383, "band_gap_eV": 0.46, "least_direct_gap_eV": 0.46, "magnetic_order": "none"}, "structure": {"cell": {"a": 53.424, "b": 4.5, "c": 14.91, "beta": 100.75}, "sites": [["Cs", "4i", 0.0556, 0, 0.0175], ["Cs", "4i", 0.3126, 0, 0.9823], ["Bi", "4i", 0.0148, 0, 0.2972], ["Bi", "4i", 0.0412, 0, 0.6417], ["Bi", "4i", 0.1362, 0, 0.2565], ["Bi", "4i", 0.1641, 0, 0.5934], ["Bi", "4i", 0.2647, 0, 0.2434], ["Bi", "4i", 0.287, 0, 0.5873], ["Bi", "4i", 0.3848, 0, 0.2194], ["Bi", "4i", 0.4101, 0, 0.5542], ["Te", "4i", 0.0821, 0, 0.2965], ["Te", "4i", 0.1068, 0, 0.6037], ["Te", "4i", 0.1244, 0, 0.9195], ["Te", "4i", 0.2037, 0, 0.2625], ["Te", "4i", 0.2252, 0, 0.575], ["Te", "4i", 0.2394, 0, 0.895], ["Te", "4i", 0.324, 0, 0.2598], ["Te", "4i", 0.345, 0, 0.5684], ["Te", "4i", 0.3767, 0, 0.8809], ["Te", "4i", 0.4414, 0, 0.217], ["Te", "4i", 0.4655, 0, 0.5291], ["Te", "4i", 0.4919, 0, 0.8449]], "relaxed_in": "BEEF-vdW", "starting_structure": "a measured one from the Crystallography Open Database", "before_relaxation": {"space_group": "C2/m", "cell": {"a": 51.68, "b": 4.385, "c": 14.458, "beta": 101.48}, "sites": [["Cs", "4i", 0.0544, 0, 0.0091], ["Cs", "4i", 0.313, 0, 0.984], ["Bi", "4i", 0.015, 0, 0.2875], ["Bi", "4i", 0.0395, 0, 0.636], ["Bi", "4i", 0.1362, 0, 0.2502], ["Bi", "4i", 0.1627, 0, 0.5917], ["Bi", "4i", 0.2647, 0, 0.2411], ["Bi", "4i", 0.2876, 0, 0.5888], ["Bi", "4i", 0.3856, 0, 0.2222], ["Bi", "4i", 0.4115, 0, 0.5632], ["Te", "4i", 0.0799, 0, 0.2845], ["Te", "4i", 0.1043, 0, 0.6001], ["Te", "4i", 0.1235, 0, 0.921], ["Te", "4i", 0.202, 0, 0.2563], ["Te", "4i", 0.2249, 0, 0.5766], ["Te", "4i", 0.2396, 0, 0.9015], ["Te", "4i", 0.3245, 0, 0.2572], ["Te", "4i", 0.3467, 0, 0.5726], ["Te", "4i", 0.3772, 0, 0.891], ["Te", "4i", 0.4426, 0, 0.2194], ["Te", "4i", 0.4678, 0, 0.5388], ["Te", "4i", 0.4924, 0, 0.8594]]}}, "measured": ["Measured at an unlisted temperature: a = 51.680 Å, b = 4.385 Å, c = 14.458 Å and β = 101.48° (Lin et al., Dalton Transactions, 2016; COD 7039715). The relaxed volume is 9.7% larger. In the measured cell, the relaxed fractional coordinates put every atom within 0.21 Å of its measured place."], "notes_on_the_results": {"notes": ["Relaxed CsBi₄Te₆: space group C2/m, 44 atoms in the primitive cell, 40.02 Å³ per atom, 6.54 g/cm³", "Neighbours: Cs1 has 10 Te at 4.14 to 4.47 Å. Cs2 has 9 Te at 3.88 to 4.25 Å. Bi1 has 5 Te (2 at 3.07, 2 at 3.44 and 1 at 3.60 Å) and 1 Bi at 3.28 Å. Bi2 has 5 Te (2 at 3.10, 2 at 3.37 and 1 at 3.65 Å) and 1 Bi at 3.28 Å. Bi3 has 6 Te (3 at 3.03 to 3.06 and 3 at 3.45 to 3.59 Å). Bi4 and Bi6 have 6 Te at 3.09 to 3.33 Å [BiTe₆ octahedron, angles 84 to 94°]. Bi5 and Bi8 have 6 Te at 3.03 to 3.52 Å [BiTe₆ octahedron, uneven bonds, angles 80 to 96°]. Bi7 has 6 Te (3 at 3.03 to 3.04 and 3 at 3.41 to 3.43 Å). Te1 has 4 Bi (1 at 3.06, 2 at 3.14 and 1 at 3.60 Å) and 1 Cs at 4.14 Å. Te2, Te5 and Te8 have 6 Bi at 3.09 to 3.65 Å. Te3, Te6 and Te9 have 2 Bi at 3.03 to 3.04 Å (96° apart) and 3 Cs at 3.88 to 4.29 Å. Te4 has 4 Bi (2 at 3.15, 1 at 3.32 and 1 at 3.59 Å) and 2 Cs at 4.24 Å. Te7 has 4 Bi (2 at 3.12, 1 at 3.13 and 1 at 3.41 Å) and 1 Cs at 4.07 Å. Te10 has 3 Bi (1 at 3.03 and 2 at 3.10 Å) and 2 Cs at 4.19 Å. Te11 has 5 Bi (1 at 3.05, 2 at 3.37 and 2 at 3.44 Å). Te12 has 2 Bi at 3.07 Å (94° apart) and 4 Cs (2 at 4.20 and 2 at 4.47 Å).", "DFT ends in this structure both from the starting structure and from a learned potential's guess.", "Formation energy: −0.383 eV per atom, from bcc Cs (space group Im-3m), rhombohedral Bi (space group R-3m) and trigonal Te (space group P3_121).", "Magnetism: no moments survive from a start with parallel spins.", "Band gap (BEEF-vdW): 0.46 eV, direct, at Γ. Spin–orbit coupling, which is left out, may narrow or close this gap. In our tests on 266 insulators with bismuth, pooled over methods from PBE and r²SCAN to hybrids and G₀W₀, it took 0.45 eV off the gap in the median, and up to 1.7."]}, "run_times": {"this_calculation": ["The learned potential PET-MAD, first guess at the structure, which DFT may not use (44 atoms): 12 s on 4 vCPUs (AMD EPYC).", "VASP, BEEF-vdW single point, 2 runs (44 atoms, 10 k-points, spin-polarised, light settings): 18 to 20 min each on 32 vCPUs (Intel Xeon).", "The learned potential PET-OMat, finite-difference Hessian to precondition DFT's relaxation, 3 runs (44 atoms): 13 to 19 s each on 4 vCPUs, summing to 47 s.", "VASP, BEEF-vdW relaxation, 3 runs (44 atoms): from 71 min (10 k-points, 6 steps) to 2.1 h (40 k-points, 4 steps) on 32 vCPUs, summing to 4.8 h.", "VASP, BEEF-vdW single point with band energies (44 atoms, 40 k-points, bands at 94 k-points): 2.2 h on 32 vCPUs (Intel Xeon).", "Together these used 244 vCPU-hours."]}}